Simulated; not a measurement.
{"formula": "LaMg2Rh2", "space_group": "P4/mbm", "property": "optical response and colour of a metal", "method": {"name": "r²SCAN", "program": "dft", "known_error": "In our tests on 21 metals, its reflectance near 633 nm missed the measured one by 4 percentage points in the median, but by 19 to 28 in copper, TiN and AuAl₂, and in an earlier test by 38 in VN."}, "notes": ["The spectrum is that of independent particles, without local fields or spin–orbit coupling. The free electrons' damping isn't calculated, but taken as 0.1 eV. The transitions between bands are smeared by 0.1 eV, and their lifetimes, which would smooth peaks and dips, are left out.", "A reflectance is a flat surface's at normal incidence, and the colour is that of its mirror reflection in daylight. They and ε are means over polarisations. The film is free-standing and has that mean ε, and the sunlight is AM1.5G. The sphere is far smaller than the wavelength, and a value for a range is a mean over photon energy.", "r²SCAN misplaces the f levels of La, so the transitions from or to them are unreliable.", "The lowest plasmon is taken as the first energy at which ε₁ rises through zero with an ε₂ under 2, or under 5 if that zero is sharp. The strongest peak of energy loss can lie far higher. Over 8 eV ε₁ often grazes zero, so the plasmon can be many eV wide, and another zero could have counted. Its energy hasn't been tested against measurement."], "values": {"unscreened_plasma_energy_of_free_electrons_eV": 3.93, "least_unscreened_plasma_energy_over_polarisations_eV": 3.51, "polarisation_of_plasmon_and_onset": "along c", "lowest_plasmon_eV": 8.57, "interband_onset_eV": null, "reflectance_percent": {"450 nm": 56, "550 nm": 53, "633 nm": 50, "650 nm": 49}, "permittivity_at_633_nm": {"ε1": 7.6, "ε2": 22}, "interband_ε2": {"0.5 eV": 20, "0.75 eV": 16, "1 eV": 19, "1.25 eV": 24, "1.5 eV": 24, "2 eV": 22, "3 eV": 17, "5 eV": 6.7}, "colour_CIELAB": {"L*": 78, "a*": -1, "b*": -3, "C*": 3}, "sunlight_absorbed_by_an_opaque_piece_percent": 46, "daylight_through_a_10_nm_film_percent": 19, "width_of_hyperbolic_range_eV": 0.0, "absorption_of_a_small_sphere_in_water_um2_per_um3": {"400 to 700 nm": 11, "700 to 1350 nm": 5.7}, "mean_interband_ε2_from_800_to_2500_nm": 20}, "structure": {"cell": {"a": 7.686, "c": 3.168}, "sites": [["La", "2a", 0, 0, 0], ["Mg", "4h", 0.1296, 0.6296, 0.5], ["Rh", "4g", 0.3347, 0.8347, 0]], "relaxed_in": "r²SCAN", "starting_structure": "a calculated one from the Alexandria database"}, "ground_state": {"method": "r²SCAN", "program": "dft", "energy_above_hull_meV_per_atom": 46, "magnetic_order": "none"}, "notes_on_the_results": {"notes": ["The free electrons' plasma energy is 3.93 eV (3.5 across c and 4.7 along c). The plasmon is given for light polarised along c, where the crystal conducts best. That polarisation's ε₁ first rises through zero at 1.10 eV, but with an ε₂ of 5.3 that is too damped to count as a plasmon. The lowest zero that is sharp, or has little loss, is the plasmon at 8.57 eV.", "Up to 8 eV, the mean ε₂ of the transitions between bands has a local peak of 24 at 1.4 eV. For light polarised along c, the ε₂ of the transitions between bands is already over 1 at 0.3 eV, the lowest energy that is looked at, so no onset is given. A clear window, in which it stays under 1 just above the plasmon, is looked for only where the plasmon lies under 5 eV.", "At 633 nm, by axis, ε is 6.4 + 27i across c and 10 + 11i along c. Depending on the polarisation, it reflects 56% across c and 38% along c, a contrast of 17 points by the unrounded values.", "Between 0.5 and 5 eV, a small sphere of it in water absorbs with its most prominent peak at 1.04 eV, where its cross-section for each volume is 8.6 μm² per μm³ and ε is −3.2 + 5.3i for the polarisation that absorbs most. By 5 eV that cross-section has risen further, to 78. The sphere's plasmon needs ε₁ near −3.5 and a small ε₂.", "From 2.30 eV to 3.23 eV, ε₁ is negative for one polarisation and positive for another, and that is the widest of several such stretches. But to count as hyperbolic it has to be larger in size than ε₂ in both, and no such range is 0.05 eV wide. Within that stretch it comes nearest at 2.81 eV, where ε is −5.3 + 18i across c and 6.6 + 23i along c."]}, "run_times": {"this_property": ["r²SCAN single point with independent-particle optics (10 atoms, 350 k-points, 175-point k-mesh for the optics, 167 bands, k·p interpolation between the k-points): 2.1 min on 4 vCPUs (AMD EPYC)."]}}